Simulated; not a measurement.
{"formula": "Rh4In3Ga", "space_group": "P4/mmm", "property": "Bader charges", "method": {"name": "r²SCAN, with Bader's analysis of the density", "program": "our DFT code", "known_error": "In our tests on over 100 crystals, our DFT code's and VASP's mean charges of an element differed by 0.01 e in the median, and by about 0.3 e at most, in perchlorates, where our DFT code's match a calculation with all the electrons."}, "notes": ["A Bader charge is not an oxidation state: in a salt it's usually smaller, and in an alloy it also counts how the atoms share the space.", "Our own script averages the atoms' charges, and gives any maximum of the density on a bond between two like atoms of a non-metal or metalloid to those atoms.", "Electrons between the atoms, as in an electride, count as an atom's unless the density has a maximum there."], "structure": {"cell": {"a": 3.071, "c": 13.34}, "sites": [["Rh", "2g", 0, 0, 0.1311], ["Rh", "2g", 0, 0, 0.3913], ["In", "1c", 0.5, 0.5, 0], ["In", "2h", 0.5, 0.5, 0.2584], ["Ga", "1d", 0.5, 0.5, 0.5]], "relaxed_in": "r²SCAN", "starting_structure": "a calculated one from the Alexandria database"}, "values": {"mean_charges_e": {"Rh": -0.68, "In": 0.68, "Ga": 0.65}, "mean_basin_volumes_Å3": {"Rh": 17.5, "In": 14.8, "Ga": 11.2}}, "ground_state": {"method": "r²SCAN", "program": "our DFT code", "energy_above_hull_meV_per_atom": 6, "magnetic_order": "none"}, "run_times": {"this_property": ["Our DFT code, r²SCAN single point with Bader charges (8 atoms, 676 k-points): 24 s on 4 vCPUs (AMD EPYC)."]}}